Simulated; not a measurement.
{"formula": "YBiO3", "space_group": "C2/m", "property": "orbital make-up of the electronic states", "method": {"name": "r²SCAN, with Löwdin's projections of the states", "program": "our DFT code", "known_error": "In our tests on 61 crystals, our DFT code and VASP agreed within 0.05 eV on a centre and 1 point on a share nine times in ten, but another choice of orbitals often changes a share by 10 to 60% of itself, and typically moves a centre by 0.1 eV, or by 0.3 for an early metal's d and 0.7 for a metal's p."}, "notes": ["Our DFT code projects the states on free atoms' orbitals, made orthogonal by Löwdin's method, and our own script averages over energy, so counts and shares are approximate.", "A shell's centre is the mean energy of the middle 80% of its filled states, over all its element's atoms, and its marks are the means around their 10% and 90% points. Its count includes its share of the bonds, so a formally empty shell has one too.", "What a shell has below the lowest energy that is counted, as in the 2s bands of N, O and F, is left out, so its count can be short.", "Energies are from the valence-band top, and states are counted down to −12 eV, or −17 for Bi 6s. A shell may have gaps between its marks, so its centre is a mean and needn't be a level. Weight in a distant band can pull a mark far out, and the centre too.", "The shares of the highest filled and the lowest empty state are means over any states that are degenerate with them. Those within 0.3 eV can differ, since a flatter band nearby can outweigh that state.", "The rest of the states lies in shells that aren't named, such as most elements' outer s, or in no orbital, as between the atoms. Most metals' empty p shells aren't projected on, so their neighbours' counts and shares take in part of that weight.", "The d shell of Y is wide enough to take in part of the neighbours' states, so its weight in the filled states can be too high.", "These states are calculated without spin–orbit coupling, which would split Bi 6p.", "The remaining notes are on the crystal's structure and ground state.", "With spin–orbit coupling a gap in r²SCAN is usually too narrow, so it needn't be nearer the real one than the gap without."], "caution": "The crystal's structure or ground state is in some doubt; see the notes after the results.", "values": {"filled_shells": {"Y 4d": {"electrons_per_atom": 1.2, "centre_eV": -2.93, "lower_mark_eV": -4.6, "upper_mark_eV": -1.4}, "Bi 6s": {"electrons_per_atom": 1.7, "centre_eV": -8.4, "lower_mark_eV": -9.7, "upper_mark_eV": -1.0}, "Bi 6p": {"electrons_per_atom": 1.4, "centre_eV": -3.49, "lower_mark_eV": -4.4, "upper_mark_eV": -1.5}, "O 2p": {"electrons_per_atom": 5.0, "centre_eV": -2.32, "lower_mark_eV": -4.1, "upper_mark_eV": -0.9}}, "shares_within_0.3_eV_of_the_valence_band_top_percent": {"O 2p": 75, "Bi 6s": 16, "Bi 6p": 4, "Y 4d": 3, "the rest": 2}, "shares_within_0.3_eV_of_the_conduction_band_bottom_percent": {"Bi 6p": 48, "O 2p": 18, "Y 4d": 9, "Bi 6s": 6, "the rest": 19}, "shares_of_the_highest_filled_state_percent": {"O 2p": 74, "Bi 6s": 18, "Bi 6p": 4, "Y 4d": 1, "the rest": 2}, "shares_of_the_lowest_empty_state_percent": {"Bi 6p": 50, "O 2p": 16, "Y 4d": 6, "Bi 6s": 2, "the rest": 26}}, "structure": {"cell": {"a": 12.012, "b": 4.039, "c": 6.728, "beta": 97.13}, "sites": [["Y", "4i", 0.1298, 0, 0.4111], ["Bi", "4i", 0.3681, 0, 0.1423], ["O", "4i", 0.052, 0, 0.7092], ["O", "4i", 0.1894, 0, 0.1058], ["O", "4i", 0.3304, 0, 0.466]], "relaxed_in": "r²SCAN", "starting_structure": "a calculated one from the Alexandria database"}, "ground_state": {"method": "r²SCAN", "program": "our DFT code", "energy_above_hull_meV_per_atom": 74, "magnetic_order": "none"}, "notes_on_the_results": {"notes": ["The remaining notes are on the crystal's structure and ground state.", "Another structure of this formula, one built by analogy in space group C2/c, lies 23 meV per atom below the crystal.", "Without spin–orbit coupling, a wide gap in r²SCAN of an oxide of Bi is typically within about 10% of the measured edge of absorption."]}, "run_times": {"this_property": ["Our DFT code, r²SCAN single point with density of states (10 atoms, 196 k-points, 2,025-point k-mesh for the density of states): 27 s on 16 vCPUs (AMD EPYC)."]}}